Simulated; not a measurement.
{"formula": "SrCa(CO3)2", "space_group": "Pmc2_1", "property": "spin–orbit splittings at the band edges", "method": {"name": "r²SCAN with spin–orbit coupling", "program": "dft", "known_error": "In our tests on 11 semiconductors with no atom heavier than tellurium, r²SCAN's split-off energies were typically 5% under the measured ones (in Carrier and Wei, arXiv:cond-mat/0403409), while its gaps are usually too narrow, and its spin splittings have had only one test against measurement (Sakano et al., arXiv:1205.3005)."}, "notes": ["The bands, and so the gap, were made self-consistent with spin–orbit coupling, with no atom moved.", "Coordinates of k are in the reciprocal axes of the conventional cell.", "The remaining notes are on the crystal's structure and ground state.", "The gap in r²SCAN is typically 20 to 30% too narrow, by our tests."], "values": {"r²SCAN_gap_without_the_coupling_eV": 5.5, "r²SCAN_gap_with_the_coupling_eV": 5.49, "valence_top_at": "near k = (0, 0.34, 0)", "conduction_bottom_at": "near k = (0, 0.01, 0)", "valence_spin_splitting_meV": 4, "conduction_spin_splitting_meV": 0, "conduction_spin_splitting_coefficient_α_eV_Å": "under 0.05"}, "structure": {"cell": {"a": 5.246, "b": 6.392, "c": 7.344}, "sites": [["Sr", "2a", 0, 0.1115, 0], ["Ca", "2b", 0.5, 0.4824, 0.2946], ["C", "2a", 0, 0.414, 0.5834], ["C", "2b", 0.5, 0.0384, 0.3222], ["O", "2a", 0, 0.2437, 0.6702], ["O", "2b", 0.5, 0.1503, 0.881], ["O", "4c", 0.211, 0.4922, 0.0409], ["O", "4c", 0.2884, 0.1373, 0.2967]], "relaxed_in": "r²SCAN", "starting_structure": "a calculated one from the Materials Project"}, "ground_state": {"method": "r²SCAN", "program": "dft", "energy_above_hull_meV_per_atom": 3, "magnetic_order": "none"}, "notes_on_the_results": {"notes": ["Without the coupling, neither edge is a threefold level that lies clear of the other bands, so no split-off energy is given.", "Spins at the valence edge: the band's two branches lie 3.7 meV apart. The edge lies 0.154 Å⁻¹ from the zone-boundary point k = (0, 0.5, 0), where time reversal makes them meet, and 6.4 meV higher than the band there. That is more than the splitting, so the edge has been moved by something else, and no Rashba coefficient describes it.", "Spins at the conduction edge: the band's two branches lie within 1 meV of each other. Near Γ they have no splitting that is linear in k, or one with a coefficient under 0.05 eV Å."]}, "run_times": {"this_property": ["r²SCAN+SOC single point with band energies (20 atoms, 54 k-points, with a search for the band edges): 2.5 min on 16 vCPUs (AMD EPYC)."]}}